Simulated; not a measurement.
{"formula": "GaAs", "crystal": "GaAs", "space_group": "F-43m", "property": "how much a point defect lowers the lattice thermal conductivity", "of": {"defect": "P between the atoms", "charge": -1, "unpaired_electrons": 0, "masses_amu": {"P": 31.0}, "1e20_per_cm3_as_percent_of_the_atoms": 0.23}, "series": ["Defects between the atoms in GaAs, at a charge of −1, as scatterers of heat", "P between the atoms in GaAs, at each charge, as a scatterer of heat", "P between the atoms in different crystals, at a charge of −1, as a scatterer of heat"], "method": {"programs": "VASP 6.6.1 for the forces, phono3py 4.13 for three-phonon scattering and the Boltzmann equation, FourPhonon 1.3 for four-phonon scattering, and our own scripts for the sum over the three lowest branches, isotope scattering (by Tamura's formula), relaxations, force constants and T-matrix", "steps": ["The defect's spin and starting structure were taken from a separate search of ours in VASP, among several structures. By that search's energies in r²SCAN, set against HSE06's band edges, this is its stable charge for Fermi levels from 0.96 to 1.36 eV above the valence-band top, in a gap of 1.36 eV.", "It was relaxed in r²SCAN in supercells of 64 and 216 sites, and from r²SCAN's structure in HSE06 and in PBEsol in 64, each at that method's own lattice constants, in a uniform background charge. Since one k-point can distort a defect in the small supercell, r²SCAN relaxed it there with 4 symmetric ones, and the force that one alone then leaves was taken out of the other two methods' relaxations. Its distances and stretching constants are given for the large supercell in r²SCAN, and for the small one in the other two.", "In each of those, force constants were calculated for the guest and its first neighbours, and for any far-moved or spin-bearing atoms and their neighbours, by moves of ±0.02 Å, with symmetry used for equivalent atoms. In r²SCAN's small supercell that was done for the nearest 16 atoms, out to about the second neighbours, and every method takes the outer ones' part from there. HSE06 and PBEsol take the change from the small supercell to the large one from r²SCAN. Further out, to about 11 Å, the change in the force constants comes from the defect's strain and the pure crystal's third-order constants.", "Each phonon's rate of scattering is the T-matrix's, which holds to all orders for one defect in an endless crystal (after Mingo and others, 2010). It's averaged over the defect's orientations, multiplied by the concentration, and added to the phonon's other rates. A rate that is given for a frequency is a weighted mean over the phonons within about 12% of it, each scaled to it as the fourth power (or within about 20% and as the square, for the pure crystal's). So near a sharp resonance it can be far from the rate at that very frequency. Mass and bonds interfere, so their separate parts don't add up to the whole. A resonance here is a frequency at which one scattering channel's phase shift rises through an odd multiple of π/2, where that channel scatters as strongly as it can. It may be sharp or very broad, and is counted only if the shift goes on by at least 0.1π before it falls back. The shifts are found with the crystal's spectrum smoothed over about 0.2% of its highest frequency, so a resonance that needs a sharper feature of that spectrum, such as a flat band's edge, isn't counted. In 200 tests on coarser grids of frequencies and wavevectors, 96% gave the same result within 3%. In the others the lowest resonance moved by up to 60%, or was found on only one grid.", "The pure crystal was relaxed in each method, at 0 K and with no thermal expansion. HSE06's was relaxed in r²SCAN with the hybrid's change in the forces and stress added, as found in a supercell of 64 atoms.", "Its harmonic force constants come from moving each atom by ±0.02 Å, in r²SCAN in a supercell of 216 atoms. HSE06's and PBEsol's are those, plus the method's own difference from r²SCAN in 64 atoms. Each supercell has one k-point, away from Γ, and a cutoff of 420 eV. The host's Ga has its d shell in the PAW core. The dipoles' long-range part has VASP's Born charges in PBEsol, and the electronic permittivity in r²SCAN from our DFT code. It's multiplied by 1.01 in HSE06 and 0.88 in PBEsol, as fitted to their distant force constants.", "Its third- and fourth-order constants were fitted to the forces in small, randomly shaken supercells, in r²SCAN and in PBEsol. HSE06 has no fit of its own. It takes r²SCAN's, with the third order multiplied by 1.03, the ratio of the two methods' cubic forces in one shaken supercell.", "The conductivity is the lattice's alone, with three-phonon, four-phonon and natural isotope scattering, and is a mean over directions unless one is named. Relaxation times were summed over a mesh of 29,791 wavevectors, except in the three lowest branches, which our own script summed over 6,000 distinct ones that crowd towards Γ. There the three- and four-phonon rates are interpolated, with the three-phonon ones near Γ calculated on meshes two and four times as fine. For longer waves than were calculated, both are taken to fall as the square of the frequency. What the full solution of the Boltzmann equation adds to the relaxation times' result was taken from a mesh of 9,261 wavevectors, and the tunnelling between branches was added."], "known_error": "This method missed our pass mark against measurements at 300 K. For 11 impurities that give few free carriers, r²SCAN's added thermal resistivity is typically off by a factor of 1.6, either way, where the mark was 1.5. The worst three are off by 2.5 to 3, and the conductivity itself typically by 22%. Of 21 pairs of their samples that differ clearly, 15 are in the right order. A twelfth impurity gave no result. No interstitial is in that check. It's much worse for dopants that give free carriers. For five in Si, 3C-SiC and GaN, the measured added resistivity is typically four times r²SCAN's, and can be far more, probably because the carriers' own scattering is left out. So these values aren't those of a crystal with that many free carriers. The change in the force constants is cut off beyond the nearest atoms, in every method alike. Against r²SCAN's own forces for a frozen sound wave, on ten dopants, that put the bonds' part of the scattering off by about 10% in the middle of the acoustic band, and by a typical factor of 1.5 (2.7 at worst) at the lowest frequencies tested, either way. Against published calculations of 12 defects, r²SCAN's added resistivity is within 40% for nine. For three shallow dopants it's about two to four times smaller than theirs, which we haven't explained."}, "results": {"r²SCAN": {"mean_conductivity_at_300_K_without_free_carriers_W_per_m_K": {"pure": 43.2, "1e17 per cm³": 43.0, "1e18 per cm³": 42.0, "1e19 per cm³": 35.3, "1e20 per cm³": 19.4, "1e21 per cm³": 7.41}, "defects_per_cm3_that_lower_it_by": {"a tenth": 4.4e+18, "half": 7.4e+19}, "with_1e20_defects_per_cm3": {"fall_at_300_K_percent": 55, "added_thermal_resistivity_at_300_K_m_K_per_kW": 28, "conductivity_at_300_K_with_part_of_the_scattering_W_per_m_K": {"the change of the bonds alone, as if the guest had no mass": 19.7}, "other_conductivities_W_per_m_K": {"at 200 K": {"pure": 70.5, "with_defects": 25.9}, "at 400 K": {"pure": 30.7, "with_defects": 15.7}, "at 600 K": {"pure": 19.0, "with_defects": 11.5}, "with boundaries that limit free paths to 20 nm, at 300 K": {"pure": 7.19, "with_defects": 5.07}, "with boundaries that limit free paths to 100 nm, at 300 K": {"pure": 16.6, "with_defects": 8.83}, "with boundaries that limit free paths to 1000 nm, at 300 K": {"pure": 31.2, "with_defects": 13.1}}, "below_which_half_of_the_heat_is_carried_by_relaxation_times_at_300_K": {"frequency_THz": {"pure": 1.8}, "free_path_nm": {"pure": 190}}, "mean_scattering_rates_of_phonons_at_300_K_per_ns": {"0.5 THz": {"by_the_defects": 0.18, "by_their_bonds_alone": 0.18, "in_the_pure_crystal": 2.2}, "1 THz": {"by_the_defects": 5.2, "by_their_bonds_alone": 4.8, "in_the_pure_crystal": 4.8}, "1.5 THz": {"by_the_defects": 83, "by_their_bonds_alone": 72, "in_the_pure_crystal": 9.0}, "2 THz": {"by_the_defects": 96, "by_their_bonds_alone": 89, "in_the_pure_crystal": 30}, "3 THz": {"by_the_defects": 63, "by_their_bonds_alone": 64, "in_the_pure_crystal": 49}, "4 THz": {"by_the_defects": 36, "by_their_bonds_alone": 40, "in_the_pure_crystal": 85}}}, "lowest_resonance": {"frequency_THz": 1.6}, "the_guest's_neighbours": [{"to": "1 As", "distance_Å": 2.25, "stretching_constant_eV_per_Å2": 11.3}, {"to": "1 Ga", "distance_Å": 2.27, "stretching_constant_eV_per_Å2": 9.4}, {"to": "1 Ga", "distance_Å": 2.3, "stretching_constant_eV_per_Å2": 8.6}, {"to": "1 Ga", "distance_Å": 3.07, "stretching_constant_eV_per_Å2": 0.9}, {"to": "1 As", "distance_Å": 3.14, "stretching_constant_eV_per_Å2": 1.3}, {"to": "1 As", "distance_Å": 3.26, "stretching_constant_eV_per_Å2": 1.4}], "principal_stiffnesses_against_moving_that_atom_alone_eV_per_Å2": {"P": [6.0, 12.2, 18.2]}}, "HSE06": {"mean_conductivity_at_300_K_without_free_carriers_W_per_m_K": {"pure": 46.9, "1e17 per cm³": 46.8, "1e18 per cm³": 45.7, "1e19 per cm³": 38.5, "1e20 per cm³": 21.2, "1e21 per cm³": 8.13}, "defects_per_cm3_that_lower_it_by": {"a tenth": 4.5e+18, "half": 7.5e+19}, "with_1e20_defects_per_cm3": {"fall_at_300_K_percent": 55, "added_thermal_resistivity_at_300_K_m_K_per_kW": 26, "conductivity_at_300_K_with_part_of_the_scattering_W_per_m_K": {"the change of the bonds alone, as if the guest had no mass": 21.6}, "other_conductivities_W_per_m_K": {"at 200 K": {"pure": 76.5, "with_defects": 28.3}, "at 400 K": {"pure": 33.4, "with_defects": 17.2}, "at 600 K": {"pure": 20.8, "with_defects": 12.5}, "with boundaries that limit free paths to 20 nm, at 300 K": {"pure": 7.42, "with_defects": 5.25}, "with boundaries that limit free paths to 100 nm, at 300 K": {"pure": 17.3, "with_defects": 9.24}, "with boundaries that limit free paths to 1000 nm, at 300 K": {"pure": 33.3, "with_defects": 14.0}}, "below_which_half_of_the_heat_is_carried_by_relaxation_times_at_300_K": {"frequency_THz": {"pure": 1.8}, "free_path_nm": {"pure": 220}}, "mean_scattering_rates_of_phonons_at_300_K_per_ns": {"0.5 THz": {"by_the_defects": 0.15, "by_their_bonds_alone": 0.14, "in_the_pure_crystal": 1.9}, "1 THz": {"by_the_defects": 3.9, "by_their_bonds_alone": 3.6, "in_the_pure_crystal": 4.4}, "1.5 THz": {"by_the_defects": 63, "by_their_bonds_alone": 54, "in_the_pure_crystal": 7.9}, "2 THz": {"by_the_defects": 98, "by_their_bonds_alone": 88, "in_the_pure_crystal": 27}, "3 THz": {"by_the_defects": 63, "by_their_bonds_alone": 64, "in_the_pure_crystal": 50}, "4 THz": {"by_the_defects": 41, "by_their_bonds_alone": 47, "in_the_pure_crystal": 70}}}, "lowest_resonance": {"frequency_THz": 1.7}, "the_guest's_neighbours": [{"to": "1 As", "distance_Å": 2.26, "stretching_constant_eV_per_Å2": 10.9}, {"to": "1 Ga", "distance_Å": 2.26, "stretching_constant_eV_per_Å2": 10.0}, {"to": "1 Ga", "distance_Å": 2.31, "stretching_constant_eV_per_Å2": 8.5}, {"to": "1 Ga", "distance_Å": 3.02, "stretching_constant_eV_per_Å2": 1.0}, {"to": "1 As", "distance_Å": 3.07, "stretching_constant_eV_per_Å2": 1.5}, {"to": "1 As", "distance_Å": 3.23, "stretching_constant_eV_per_Å2": 1.4}], "principal_stiffnesses_against_moving_that_atom_alone_eV_per_Å2": {"P": [6.3, 12.3, 18.3]}}, "PBEsol": {"mean_conductivity_at_300_K_without_free_carriers_W_per_m_K": {"pure": 36.9, "1e17 per cm³": 36.8, "1e18 per cm³": 35.9, "1e19 per cm³": 30.1, "1e20 per cm³": 17.1, "1e21 per cm³": 6.95}, "defects_per_cm3_that_lower_it_by": {"a tenth": 4.3e+18, "half": 8e+19}, "with_1e20_defects_per_cm3": {"fall_at_300_K_percent": 54, "added_thermal_resistivity_at_300_K_m_K_per_kW": 31, "conductivity_at_300_K_with_part_of_the_scattering_W_per_m_K": {"the change of the bonds alone, as if the guest had no mass": 17.5}, "other_conductivities_W_per_m_K": {"at 200 K": {"pure": 61.0, "with_defects": 23.3}, "at 400 K": {"pure": 26.2, "with_defects": 13.8}, "at 600 K": {"pure": 16.1, "with_defects": 9.89}, "with boundaries that limit free paths to 20 nm, at 300 K": {"pure": 6.14, "with_defects": 4.39}, "with boundaries that limit free paths to 100 nm, at 300 K": {"pure": 13.6, "with_defects": 7.42}, "with boundaries that limit free paths to 1000 nm, at 300 K": {"pure": 25.8, "with_defects": 11.1}}, "below_which_half_of_the_heat_is_carried_by_relaxation_times_at_300_K": {"frequency_THz": {"pure": 1.6}, "free_path_nm": {"pure": 250}}, "mean_scattering_rates_of_phonons_at_300_K_per_ns": {"0.5 THz": {"by_the_defects": 0.24, "by_their_bonds_alone": 0.23, "in_the_pure_crystal": 1.9}, "1 THz": {"by_the_defects": 8.4, "by_their_bonds_alone": 7.8, "in_the_pure_crystal": 5.0}, "1.5 THz": {"by_the_defects": 98, "by_their_bonds_alone": 87, "in_the_pure_crystal": 11}, "2 THz": {"by_the_defects": 86, "by_their_bonds_alone": 82, "in_the_pure_crystal": 44}, "3 THz": {"by_the_defects": 66, "by_their_bonds_alone": 67, "in_the_pure_crystal": 70}, "4 THz": {"by_the_defects": 60, "by_their_bonds_alone": 29, "in_the_pure_crystal": 130}}}, "lowest_resonance": {"frequency_THz": 1.5}, "the_guest's_neighbours": [{"to": "1 Ga", "distance_Å": 2.28, "stretching_constant_eV_per_Å2": 9.1}, {"to": "1 As", "distance_Å": 2.3, "stretching_constant_eV_per_Å2": 8.9}, {"to": "1 Ga", "distance_Å": 2.33, "stretching_constant_eV_per_Å2": 7.7}, {"to": "1 Ga", "distance_Å": 3.0, "stretching_constant_eV_per_Å2": 0.9}, {"to": "1 As", "distance_Å": 3.05, "stretching_constant_eV_per_Å2": 1.3}, {"to": "1 As", "distance_Å": 3.21, "stretching_constant_eV_per_Å2": 1.2}, {"to": "1 As", "distance_Å": 3.22, "stretching_constant_eV_per_Å2": 0.7}], "principal_stiffnesses_against_moving_that_atom_alone_eV_per_Å2": {"P": [6.1, 10.3, 15.7]}}}, "agreement": "At 300 K, 1e20 of these defects per cm³ lower the mean conductivity by 55% in r²SCAN, 55% in HSE06 and 54% in PBEsol. So the methods roughly agree on the added resistivity, whose largest value is 1.21 times the smallest. The lowest resonance is at 1.6 THz in r²SCAN, 1.7 THz in HSE06 and 1.5 THz in PBEsol.", "structure": {"host": {"cell_in_Å": {"r²SCAN": {"a": 5.672}, "HSE06": {"a": 5.667}, "PBEsol": {"a": 5.683}}, "sites_in_r²SCAN": [["Ga", "4a", 0.0, 0.0, 0.0], ["As", "4c", 0.25, 0.25, 0.25]], "starting_structure": "a measured one from the Crystallography Open Database"}, "the_guest's_place_in_r²SCAN_as_fractions_of_the_cell": [0.927, 0.162, 0.654], "nearby_atoms_in_r²SCAN_in_Å_from_the_guest_with_x_along_a_and_y_in_the_plane_of_a_and_b": [["P", 0.0, 0.0, 0.0], ["As", -1.96, 0.02, 1.1], ["Ga", 0.63, 1.99, -0.9], ["Ga", 0.77, -0.95, 1.95], ["Ga", -2.76, -0.98, -0.91], ["As", 1.97, 0.54, -2.39], ["As", 2.02, -2.49, 0.55], ["As", -1.06, -2.26, -2.21], ["Ga", 3.28, -0.93, -0.9], ["Ga", 0.42, -0.88, -3.65], ["Ga", 0.41, -3.71, -0.85], ["Ga", -2.63, 2.07, 2.03], ["As", 1.9, 3.42, 0.58], ["As", 1.93, 0.54, 3.46], ["As", -0.93, -2.26, 3.29], ["As", -0.99, 3.3, -2.24], ["Ga", 3.29, 1.94, 1.97]]}, "notes": {"on all the methods": ["These values are for this defect alone, spread at random, with no clusters or precipitates. The higher concentrations may be far more than the crystal can dissolve.", "A charged defect comes with free carriers or with other defects that balance its charge, and their own scattering is left out, as is any heat that carriers conduct. For a shallow dopant, the free carriers can scatter more than the dopant does.", "The charge's pull on the ions is included only within the supercell. In 16 tests in r²SCAN, carrying it on to 11 Å by Coulomb's law typically raised the added resistivity by about 10% (from −4 to +21%), so it's probably a little low here, unless other charges screen that pull. The rates at the lowest frequencies typically rose by half, and at most nearly threefold, while some others fell. In 56 more tests it moved the lowest resonance by over 10% in about a tenth, and at most by a factor of two.", "Spin–orbit coupling is left out.", "In r²SCAN, the added resistivity at 1e20 per cm³ changes by 1.2% without the finest mesh of wavevectors, by relaxation times, and by 2.7% if the second neighbours' own force constants come from the strain alone.", "In the small supercell, one k-point leaves a force of up to 0.36 eV/Å in r²SCAN on the structure that was relaxed with several. So the defect feels its periodic images strongly there, and the other methods' differences from r²SCAN are less sure.", "The pure crystal's own force constants and scattering rates were calculated once beforehand, in 113 core-hours, which the runs below leave out.", "VASP prints its BRMIX warning once in a charged cell's first, rough run, since that starts from neutral atoms' density. That one is harmless."]}, "run_times": ["r²SCAN relaxation in VASP, 3 runs (65 to 217 atoms): 474 to 1,203 s each on 32 vCPUs (AMD EPYC, Intel Xeon).", "r²SCAN relaxation in VASP (65 atoms): 55 s on 16 vCPUs (AMD EPYC).", "r²SCAN force constants in VASP, 2 runs (65 atoms): 774 to 2,907 s each on 16 vCPUs (AMD EPYC, Intel Xeon).", "the change in the force constants, and the supercell's stability, 4 runs: 1 to 2 s each on 4 vCPUs (AMD EPYC, Intel Xeon).", "r²SCAN force constants in VASP, 11 runs (217 atoms): 975 to 1,890 s each on 32 vCPUs (AMD EPYC, Intel Xeon).", "the T-matrix, and the Boltzmann equation in phono3py, 3 runs: 255 to 390 s each on 16 vCPUs (AMD EPYC, Intel Xeon).", "the scattering's phase shifts, for any resonances, 3 runs: 68 to 90 s each on 16 vCPUs (AMD EPYC).", "HSE06 relaxation in VASP (65 atoms): 876 s on 16 vCPUs (Intel Xeon).", "HSE06 force constants in VASP, 3 runs (65 atoms): 810 to 2,693 s each on 16 vCPUs (AMD EPYC, Intel Xeon).", "PBEsol relaxation in VASP (65 atoms): 138 s on 16 vCPUs (Intel Xeon).", "PBEsol force constants in VASP (65 atoms): 777 s on 16 vCPUs (Intel Xeon)."]}